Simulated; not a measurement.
{"formula": "La3Cd2As6", "space_group": "C2/m", "property": "Bader charges", "method": {"name": "r²SCAN, with Bader's analysis of the density", "program": "our DFT code", "known_error": "In our tests on over 100 crystals, our DFT code's and VASP's mean charges of an element differed by 0.01 e in the median, and by about 0.3 e at most, in perchlorates, where our DFT code's match a calculation with all the electrons."}, "notes": ["Sites are numbered by element in the order of the structure's list, and are given only where an element's atoms differ by 0.05 e or more.", "A Bader charge is not an oxidation state: in a salt it's usually smaller, and in an alloy it also counts how the atoms share the space.", "Our own script averages the atoms' charges, and gives any maximum of the density on a bond between two like atoms of a non-metal or metalloid to those atoms.", "Electrons between the atoms, as in an electride, count as an atom's unless the density has a maximum there."], "structure": {"cell": {"a": 22.043, "b": 4.098, "c": 12.325, "beta": 100.74}, "sites": [["La", "4i", 0.1089, 0, 0.5387], ["La", "4i", 0.1082, 0, 0.8672], ["La", "4i", 0.1091, 0, 0.2029], ["Cd", "4i", 0.2509, 0, 0.1038], ["Cd", "4i", 0.2509, 0, 0.3963], ["As", "2a", 0, 0, 0], ["As", "2d", 0, 0.5, 0.5], ["As", "4i", -0.0011, 0, 0.6659], ["As", "4i", 0.3314, 0, 0.61], ["As", "4i", 0.3317, 0, 0.9446], ["As", "4i", 0.3399, 0, 0.2796], ["As", "4i", 0.5009, 0, 0.1667]], "relaxed_in": "r²SCAN", "starting_structure": "a measured one from the Crystallography Open Database"}, "values": {"mean_charges_e": {"La": 1.63, "Cd": 0.42, "As": -0.96}, "charges_of_unlike_sites_e": {"As1": -0.69, "As2": -0.68, "As3": -0.68, "As4": -1.23, "As5": -1.24, "As6": -1.2, "As7": -0.7}, "mean_basin_volumes_Å3": {"La": 21.9, "Cd": 21.3, "As": 27.5}}, "ground_state": {"method": "r²SCAN", "program": "our DFT code", "energy_above_hull_meV_per_atom": 15, "magnetic_order": "none"}, "run_times": {"this_property": ["Our DFT code, r²SCAN single point with Bader charges (22 atoms, 180 k-points): 45 s on 16 vCPUs (AMD EPYC)."]}}